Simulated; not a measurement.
{"formula": "FrPmSe2", "space_group": "R-3m", "property": "relaxed structure and formation energy", "method": {"name": "r²SCAN+rVV10", "program": "our DFT code", "known_error": "On compounds with a large volume per atom in our tests, it missed measured formation enthalpies by 0.06 eV per atom and volumes by 1.7% on average."}, "notes": ["DFT took every step of the relaxation. No distortion of lower symmetry was looked for, except any that an order of spins or orbitals brings, so the crystal may be unstable against one.", "The values with spin–orbit coupling rest on a further run, with no atom moved. All the others leave it out.", "The hull is built from a list of measured and predicted phases of these elements, in the same method. Most of those were relaxed by a learned potential and then loosely by DFT, which in a few left the potential's cell as it was.", "The density takes Pm's mass number as 145.", "Our list of phases has no other structure of this formula, so none was compared.", "Nearly all the compounds of Fr from which the hull is built are copies of like elements' compounds, so a missing competing phase is likelier than usual.", "Pm is calculated as trivalent, with its 4f electrons held in the core, so their moment and levels are left out. Its PAW file is pslibrary's, regenerated with an added f projector that was set by agreement with VASP.", "Holding 4f in the core leaves false steps in formation energy from one lanthanide to the next. The energy above the hull mostly cancels these steps. A frozen 4f shell overstates the lanthanides' contraction. In our r²SCAN tests against measured cells, insulators' volumes were typically 2% too large with Pr or Nd and 1 to 2% too small with Dy to Tm, against 0.5% too large with Y, La or Lu.", "The gap in r²SCAN+rVV10 is usually too narrow, but the 4f levels that are left out, above all Pr's and Tb's, can really lie inside a wide gap, and make the real one narrower still.", "With spin–orbit coupling a gap in r²SCAN+rVV10 is usually too narrow, so it needn't be nearer the real one than the gap without.", "Its values with spin–orbit coupling are our DFT code's without it, plus the changes that VASP finds in r²SCAN, since our DFT code can't add it with our PAW files that hold 4f electrons in the core."], "structure": {"cell": {"a": 4.328, "c": 25.507}, "sites": [["Fr", "3a", 0, 0, 0], ["Pm", "3b", 0, 0, 0.5], ["Se", "6c", 0, 0, 0.229]], "relaxed_in": "r²SCAN+rVV10", "before_relaxation": {"source": "a guess, made by putting other elements into another crystal's structure, with its cell estimated from like compounds, by learned potentials and a fit to DFT's volumes", "space_group": "R-3m", "cell": {"a": 4.393, "c": 25.328}, "sites": [["Fr", "3a", 0, 0, 0], ["Pm", "3b", 0, 0, 0.5], ["Se", "6c", 0, 0, 0.2298]]}}, "values": {"formation_energy_eV_per_atom": -1.991, "energy_above_hull_meV_per_atom": 0, "band_gap_eV": 2.07, "gap_is_direct": false, "least_direct_gap_eV": 2.58, "density_g_per_cm3": 6.33, "volume_Å3_per_atom": 34.48, "magnetic_order_without_4f_moments": "none", "formation_energy_with_spin_orbit_eV_per_atom": -1.988, "band_gap_with_spin_orbit_eV": 1.91, "least_direct_gap_with_spin_orbit_eV": 2.39, "dimensions_of_bonding": 3, "is_polar": false, "nearest_neighbours_Å": {"Pm–Se": 2.96, "Fr–Se": 3.65}, "neighbours": {"Fr": "6 Se at 3.65 Å", "Pm": "6 Se at 2.96 Å [PmSe₆ octahedron, angles 86 to 94°]", "Se": "3 Pm at 2.96 Å and 3 Fr at 3.65 Å"}, "lowest_mixture_of_other_formulas": [{"formula": "FrPm3Se5", "space_group": "Pnma", "share_of_atoms": 0.75, "formation_energy_eV_per_atom": -2.108, "structure_is_by_analogy": true}, {"formula": "Fr2Se", "space_group": "Pnma", "share_of_atoms": 0.25, "formation_energy_eV_per_atom": -1.234, "structure_is_by_analogy": true}], "energy_above_that_mixture_meV_per_atom": -102}, "notes_on_the_results": {"notes": ["Through its 6 Se, Pm shares edges with 6 Pm. That count leaves out Fr.", "The formation energy is relative to bcc Fr (a calculated form, as the solid has never been made), double hcp Pm and trigonal Se.", "The relaxed crystal is itself among the listed phases, one built by analogy with a form of CsPmSe₂.", "Promethium and francium have no stable isotopes, so this crystal is radioactive.", "No moments survive from a start with parallel spins.", "The band gap is indirect, from Γ to the zone-boundary point k = (0, 0.5, 1). The least direct gap lies at the zone-boundary point k = (0, 0.5, 1). Here k is in the reciprocal axes of the conventional cell.", "In VASP's r²SCAN, the gap with spin–orbit coupling is 1.98 eV, against 2.14 eV without it. Its band edges weren't searched for again with spin–orbit coupling, so its gap with that may be too wide."]}, "run_times": {"relaxation_and_ground_state": ["Our DFT code, r²SCAN+rVV10 single point, 2 runs (4 atoms): 19 s (338 k-points) and 22 s (81 k-points, spin-polarised) on 4 vCPUs (Intel Xeon).", "Our DFT code, r²SCAN+rVV10 relaxation (4 atoms, 81 k-points, 6 steps): 63 s on 4 vCPUs (Intel Xeon).", "Our DFT code, r²SCAN+rVV10 single point with band energies, 2 runs (4 atoms, 81 k-points): 11 s (bands at 8 k-points) and 14 s (bands at 51 k-points) on 4 vCPUs (Intel Xeon)."]}}